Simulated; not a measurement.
{"formula": "Li3Ru2O6", "space_group": "C2/m", "property": "band gap", "method": {"name": "HSE06, without phonons or spin–orbit coupling", "program": "dft", "known_error": "In our one test on a magnet of a 4d or 5d metal HSE06's gap was about 2 eV wider than the measured one, and in 44 magnetic insulators of 3d metals it missed by 0.7 eV on average."}, "notes": ["Whether the gap is direct is judged in the zone of the magnetic cell, which is twice as large as the crystal's primitive cell and folds its bands.", "The remaining notes are on the crystal's structure and ground state.", "r²SCAN can choose the wrong magnetic order, or give one to a crystal that really has none."], "caution": "Some of these results are doubtful; see the notes after them.", "values": {"band_gap_eV": 1.47, "gap_type": "indirect", "least_direct_gap_eV": 1.53}, "structure": {"cell": {"a": 5.104, "b": 8.488, "c": 5.066, "beta": 106.85}, "sites": [["Li", "2a", 0, 0, 0], ["Li", "4h", 0, 0.1654, 0.5], ["Ru", "4g", 0, 0.3519, 0], ["O", "4i", 0.2554, 0, 0.7472], ["O", "8j", 0.2321, 0.1807, 0.2121]], "relaxed_in": "r²SCAN", "starting_structure": "a calculated one from the Open Quantum Materials Database"}, "ground_state": {"method": "r²SCAN", "program": "dft", "energy_above_hull_meV_per_atom": 60, "band_gap_eV": 0.26, "magnetic_order": "antiferromagnetic"}, "notes_on_the_results": {"notes": ["HSE06's state is the lower of two that were found with the d or f orbitals filled differently, by 8 meV per atom.", "HSE06 can hold up moments and open a false gap in a compound of a 4d or 5d metal that is really a metal, as many ruthenates and molybdates are.", "The remaining notes are on the crystal's structure and ground state.", "The pattern of the opposed spins is in doubt, since the order that was lowest in rougher runs seems to lack a change of structure by which the ground state gained.", "In its magnetic order, a distortion strains the crystal by up to 0.6% and shifts atoms by up to 0.03 Å, which is averaged out in the structure that is given.", "The ground state leaves out spin–orbit coupling, which is strong on Ru, and can change or remove the moments, and with them the order and any gap."]}, "run_times": {"this_property": ["HSE06 single point with band energies, 2 runs (22 atoms, 32 k-points, bands at 5 k-points, spin-polarised): 46 s to 1.9 min each on 16 vCPUs (Intel Xeon).", "PBEsol+U single point, 6 runs (22 atoms, 12 k-points, spin-polarised): 7 to 14 s each on 4 vCPUs (Intel Xeon), summing to 61 s.", "PBEsol+U search for the lowest filling of the orbitals (22 atoms, 12 k-points, spin-polarised, light settings): 93 s on 4 vCPUs (Intel Xeon).", "Together these used 53 vCPU-minutes."]}}